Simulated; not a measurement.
{"formula": "Mn(CO3)(O2)", "space_group": "P1", "property": "effective masses", "method": {"name": "r²SCAN+U+rVV10 without spin–orbit coupling or phonons, as the bare bands' conductivity masses, averaged over each edge's carriers at 300 K", "program": "The DFT code and BoltzTraP2 26.3.1", "known_error": "We have no test on magnets or on bands as narrow as its electrons', whose masses depend strongly on the functional and the U, and whose real carriers often hop as small polarons."}, "notes": ["A carrier's mass is the harmonic mean over directions.", "The distance to the next band is the least at one k-point, among the states within 0.1 eV of the edge.", "A density-of-states mass is that of one band with both spins which would hold as many carriers.", "The moments are held in their order, which a real crystal may have lost at 300 K. Another order, even of nearly the same energy, can halve or double a heavy mass.", "Values are capped at 50 mₑ. A heavier mass is only rough, and the interpolation's noise can make it far too light.", "These masses can depend strongly on the U, and with the same U two codes differed by a quarter in one of our tests. Real carriers in such a crystal may hop as small polarons, which are left out.", "Coordinates of k are in the reciprocal axes of the conventional cell.", "The remaining notes are on the crystal's structure and ground state.", "In our tests on oxides, the gap in r²SCAN with a U missed measured ones by 0.5 eV on average, and was about as often too wide as too narrow.", "r²SCAN+U+rVV10 can choose the wrong magnetic order, or give one to a crystal that really has none."], "caution": "Some of these results are doubtful; see the notes after them.", "structure": {"cell": {"a": 3.33, "b": 4.645, "c": 5.649, "alpha": 79.46, "beta": 98.73, "gamma": 92.14}, "sites": [["Mn", "1a", 0, 0, 0], ["C", "1a", 0.5703, 0.5589, 0.9244], ["O", "1a", 0.1242, 0.0443, 0.3727], ["O", "1a", 0.0043, 0.2453, 0.4553], ["O", "1a", 0.4701, 0.6811, 0.0958], ["O", "1a", 0.4979, 0.2808, 0.928], ["O", "1a", 0.7647, 0.7059, 0.7669]], "relaxed_in": "r²SCAN+U+rVV10 (U = 1.7 eV on Mn)", "starting_structure": "a calculated one from the Alexandria database"}, "values": {"electron_mass_mₑ": 5.2, "electron_masses_by_direction_mₑ": {"at 20° from b": 3.6, "at 8° from [11−1]": 5.1, "at 23° from the normal to the bc plane": 9.3}, "electron_mass_within_layers_mₑ": 5.0, "electron_density_of_states_mass_mₑ": 4.8, "effective_density_of_conduction_states_at_300_K_per_cm3": 2.7e+20, "conduction_bottom_at": "zone-boundary point k = (0, 0.5, 0.5)", "distance_to_the_next_conduction_band_of_its_spin_eV": 0.22, "distance_to_the_conduction_bottom_of_the_other_spin_eV": 2.94, "hole_mass_mₑ": 2.4, "hole_masses_by_direction_mₑ": {"at 7° from [1−10]": 1.1, "at 26° from [110]": 3.2, "normal to the ab plane": "over 50"}, "hole_mass_within_layers_mₑ": 1.6, "hole_density_of_states_mass_mₑ": 3.3, "effective_density_of_valence_states_at_300_K_per_cm3": 1.5e+20, "valence_top_at": "Γ", "distance_to_the_next_valence_band_of_its_spin_eV": 0.49, "distance_to_the_valence_top_of_the_other_spin_eV": 1.07}, "ground_state": {"method": "r²SCAN+U+rVV10", "program": "dft", "energy_above_hull_meV_per_atom": 194, "magnetic_order": "ferrimagnetic"}, "notes_on_the_results": {"notes": ["Holes, whose edge lies at Γ: 1.05 mₑ at 7° from [1−10], 3.18 at 26° from [110] and 97 normal to the ab plane, with a harmonic mean of 2.35. Within the layers the mass runs from 1.05 mₑ at 7° from [1−10] to 3.18 at 26° from [110], with a harmonic mean of 1.58. Their density-of-states mass, that of one band with both spins which would hold as many carriers as all their valleys do, is 3.34 mₑ. At the edge's own wavevector, the next band of its spin lies 0.60 eV lower. Among the states within 0.1 eV of the edge, that vertical distance falls to about 0.49 eV. The other spin's edge lies about 1.07 eV lower.", "The gap of these bands, 1.05 eV, is well under HSE06's, 2.15, but HSE06 can overstate the gaps of such compounds, so either may be the nearer.", "The remaining notes are on the crystal's structure and ground state.", "The crystal's relaxation moved far from the starting structure.", "The crystal holds O₂ or O₃ units that are hardly reduced. They gain from oxygen's fitted energy without having reacted, so it looks more stable than it is."]}, "run_times": {"this_property": ["r²SCAN+U+rVV10 single point with band energies, 6 runs (7 atoms, 480 k-points, spin-polarised): from 91 s (bands at 295 k-points) to 4.2 min (bands at 320 k-points) on 4 vCPUs (Intel Xeon), summing to 15 min.", "BoltzTraP2, band interpolation and Boltzmann transport (7 atoms, 3 bands, 789 irreducible k-points): 33 s on 4 vCPUs (Intel Xeon).", "Together these used 63 vCPU-minutes."]}}